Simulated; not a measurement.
{"property": "adsorption energy", "adsorbate": "EtOH", "adsorbate_name": "ethanol", "adsorbate_formula": "C2H6O", "surface": "bare Cu₂O(111)", "series": ["Adsorption of water and the alcohols, ROH, on bare Cu₂O(111), changing the group R", "Adsorption of ethyl compounds, EtX, on bare Cu₂O(111), changing the head group X", "Adsorption of EtOH on bare oxides, changing the oxide"], "definition": "The energy of the slab with one adsorbate, less those of the relaxed clean slab and the free adsorbate, so that a negative one means binding. It has no zero-point, thermal or spin–orbit term.", "method": "Plane-wave PAW DFT, with a dipole correction and Gaussian smearing of 0.01 eV, extrapolated to none. r²SCAN+rVV10 relaxed the slabs at a cutoff of 570 eV with the Γ point. rev-vdW-DF2, RPBE-D3, HSE06-D3 and ωB97M-V are self-consistent single points on those structures, at 510 eV (570 for ωB97M-V). D3 is the dftd3 library's, with zero damping for RPBE and Becke–Johnson damping for HSE06. The free adsorbate is in a box, at Γ, relaxed from a conformer that the learned potential OrbMol chose. The DFT code's cutoffs are the middle of a smooth edge, and its single points have its search for lower electronic states. The slab's runs have no spin, and that with the adsorbate was tested for a magnetic state.", "slab": "The slab was cut from the bulk crystal, with 4 trilayers, of which the lowest 2 are held. Its back is bare and relaxed. Its cell has 32 O and 64 Cu, and one adsorbate on one side, which is 0.81 per nm².", "search": "The learned potential PET-MAD with D3 proposed poses from 80 starts and 48 further moves. DFT took a few steps in 10 trials, and went on to relax 5. The search was for the whole molecule, and didn't look for its reactions, whose products may lie much lower. Starts were put in contact, so a barrier may lie between the gas and a structure here.", "known_errors": "Against 25 measured energies of small molecules on bare MgO, TiO₂ and ZnO, r²SCAN+rVV10 passed our check. It missed them by 0.12 eV on average (20% of their mean), always binding too strongly, and changes between like cases by 0.08 eV (23%). The other methods' errors in the energies were 9% in rev-vdW-DF2, 17% in RPBE-D3, 24% in HSE06-D3 and 19% in ωB97M-V. In 76 adsorptions of molecules on silicon and, less often, its oxide and nitride, mostly weak ones, the mean differences from our values corrected to CCSD(T) were 8% (0.05 eV) for r²SCAN+rVV10, 10% for rev-vdW-DF2, 12% for ωB97M-V, 15% for RPBE-D3 and 17% for HSE06-D3. In 70 random cases, two searches that were at least as thorough as this one differed by over 0.05 eV in five (by up to 1.2 eV, or about 50%), and in a sixth only one of them found a minimum with the molecule whole. So a lower structure is missed in a few per cent or more. In 25 cases, 1.3 to 2 times the area moved the energy by 0.02 eV on average (1%), and 0.19 at most. In 27 cases on nine crystalline faces, a slab half as thick again moved it by 0.01 eV on average (1%) and 0.08 at most, but on rutile TiO₂(110) the thickness moved it by up to 0.3 eV (12%).", "notes": ["This is the stoichiometric face, whose singly bonded Cu have sunk sideways, 1.6 Å from their sites, and move easily. A face without them may be more stable, and wasn't tried.", "Relaxed again without the adsorbate, the slab ended 0.12 eV below its first form in r²SCAN+rVV10, and the energies count from that lower one. The search was then made again on the lowered slab, and its counts are of that second one."], "adsorption_energy_eV": {"r²SCAN+rVV10": -1.32, "rev-vdW-DF2": -1.15, "RPBE-D3": -1.24, "HSE06-D3": -1.39, "ωB97M-V": -1.52}, "agreement": "The 5 functionals agree on the sign. They span 0.37 eV, or 28% of r²SCAN+rVV10's value.", "log10_of_the_desorption_rate_per_s": {"about": "Only an estimate, which takes the binding energy for the barrier. Its prefactor of 1e16 per second is assumed, and could be off by two or three powers of ten. Each 0.1 eV of error in the energy is about another, and r²SCAN+rVV10 mostly binds too strongly, so the true rate is probably higher, and may lie outside the range. A reaction may come first.", "150 °C": {"r²SCAN+rVV10": 0, "range_over_the_functionals": [-2, 2]}, "300 °C": {"r²SCAN+rVV10": 4, "range_over_the_functionals": [3, 6]}}, "in_r²SCAN+rVV10": {"geometry": {"about": "A bond here is a distance within 0.4 Å of the sum of two covalent radii, or 0.3 Å with H.", "binding": "Its O is bonded to 1 Cu of the surface. It donates 1 hydrogen bond.", "bonds_to_the_surface": {"adsorbate O (which had bonds to 1 C and 1 H) to surface Cu (which had bonds to 1 O)": {"ang": [1.92], "bond_index_ICOBI": [0.27]}}, "hydrogen_bonds_ang": [{"adsorbate O–H···O": 1.87}], "height_of_its_lowest_O_over_the_outermost_O_ang": 1.21, "its_most_changed_bonds_free_and_adsorbed_ang": {"C–O": [[1.426, 1.455]], "O–H": [[0.96, 0.986]]}, "angles_free_and_adsorbed_deg": {"at its bonded O": [[108.3], [110.7]]}, "largest_move_in_the_slab_but_for_H_ang": {"Cu": 0.85}, "shortest_distance_to_its_periodic_images_ang": 8.5}, "parts_of_the_energy_eV": {"straining_the_slab": 0.42, "straining_the_adsorbate": 0.05, "joining_the_two_in_those_shapes": -1.79}, "rVV10's_term_within_the_whole_eV": -0.26, "bader_charges_e": {"net_on_the_adsorbate's_atoms": 0.05, "at_its_closest_bonds_before_and_after": {"adsorbate O (which had bonds to 1 C and 1 H)": [-1.11, -1.15], "surface Cu (which had bonds to 1 O)": [0.33, 0.58]}}, "dipole_of_the_free_adsorbate_debye": 1.54, "shift_of_the_vacuum_level_on_adsorption_eV": -0.66, "other_relaxed_structures": [{"binding": "1 of its H is bonded to 1 Cu of the surface. It donates 1 hydrogen bond.", "closest_bonds": ["adsorbate H (which had bonds to 1 C) to surface Cu (which had bonds to 1 O), 1.82 Å"], "energy_from_the_same_zero_eV": -0.72}], "structure": {"about": "In Å, from the slab's nearest atom, with z along the outward normal.", "cell_ang": [[11.965, 0.0, 0.0], [-5.982, 10.362, 0.0], [0.0, 0.0, 30.0]], "adsorbate": ["C 4.25 1.37 2.39", "C 3.00 0.54 2.25", "O 2.14 1.19 1.28", "H 4.00 2.40 2.68", "H 4.80 1.40 1.45", "H 4.91 0.93 3.15", "H 3.23 -0.47 1.90", "H 2.45 0.48 3.19", "H 1.30 0.68 1.17"], "nearest_atoms_of_the_slab": ["O 0.00 0.00 0.00", "Cu 2.72 1.47 -0.53", "Cu 1.40 -0.89 -0.78", "Cu -0.09 1.67 -0.74", "Cu 6.39 0.94 -0.63", "O 6.24 -0.72 0.07", "Cu 4.67 -1.29 -0.61", "Cu 4.78 3.70 -0.55", "O 6.30 2.75 -1.00", "O 2.96 -1.87 -0.98", "O 3.31 4.55 0.05", "Cu 1.73 4.06 -0.67", "Cu -1.33 -1.10 -0.56", "O 3.27 1.58 -2.29", "O -0.01 3.50 -0.99"]}}, "orbital_levels_from_the_vacuum_eV": {"about": "A thin slab's edges differ from a thick crystal's, and may be those of either face. An empty level within 1.2 eV of the vacuum is left out.", "r²SCAN+rVV10": {"free_adsorbate": {"highest_filled": -6.51}, "clean_slab_on_the_mesh": {"highest_filled": -5.03, "lowest_empty": -4.17}, "with_the_adsorbate_on_the_mesh": {"highest_filled": -4.37, "lowest_empty": -3.46, "shares_of_those_on_the_adsorbate": [0.0, 0.01]}}, "HSE06": {"free_adsorbate": {"highest_filled": -7.46}, "clean_slab_on_the_mesh": {"highest_filled": -5.62, "lowest_empty": -3.61}, "with_the_adsorbate_on_the_mesh": {"highest_filled": -5.01, "lowest_empty": -2.94, "shares_of_those_on_the_adsorbate": [0.0, 0.01]}}}, "runs_below": "They are those on the slab with its adsorbate, and any that ran out of memory. The references' had like inputs, and are left out with their warnings. The first steps were stopped after six on purpose, which the DFT code can call a failure.", "run_times": ["search for poses with the learned potential PET-MAD-S 1.6.0 and D3, 2 runs (105 atoms): 1,100 to 1,588 s each on 16 vCPUs (AMD EPYC).", "r²SCAN+rVV10 first steps from several poses in the DFT code, 6 runs (105 atoms): 252 to 974 s each on 8 vCPUs (AMD EPYC, Intel Xeon).", "r²SCAN+rVV10 relaxation, 9 runs (105 atoms): 51 to 488 s each on 8 vCPUs (AMD EPYC).", "run in the DFT code that needed more memory, 2 runs: 262 to 290 s each on 8 vCPUs (AMD EPYC).", "r²SCAN+rVV10 single point, 2 runs (105 atoms): 227 to 270 s each on 16 vCPUs (AMD EPYC).", "r²SCAN+rVV10 single point, 3 runs (105 atoms): 240 to 568 s each on 8 vCPUs (AMD EPYC).", "rev-vdW-DF2 and RPBE single points (105 atoms): 56 s on 8 vCPUs (AMD EPYC).", "HSE06 single point (105 atoms): 21 s on one H200.", "ωB97M-V single point (105 atoms): 30 s on one H200."]}